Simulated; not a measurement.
{"formula": "Rb3Ti2Br9", "space_group": "Cmc2_1", "property": "electric field gradients and quadrupole couplings", "method": {"name": "r²SCAN+U+rVV10 (U = 1.4 eV on Ti)", "program": "dft", "known_error": "In our tests on 74 crystals, none a known magnet or with a U, 83 quadrupole couplings lay typically 10% from the measured ones, but small ones can be far off, and in four salts with nearly degenerate d orbitals Fe's Mössbauer splittings were mostly 1.6 to 3 times too large."}, "notes": ["The gradients are for atoms at rest. Vzz is the tensor's principal value of largest size. A coupling is the size of eQVzz/h, for the isotope's tabulated quadrupole moment Q (Stone, IAEA, INDC(NDS)-0833, 2021). A site's number counts its element's sites in the structure's order.", "The gradients are those of the magnetic state, whose order, uneven filling of the orbitals or slight distortion can give a site a gradient or an asymmetry that the structure's symmetry forbids. Where it makes a site's atoms differ, the largest is given. An NQR line leaves out the hyperfine field of that order, which would split it.", "The remaining notes are on the crystal's structure and ground state.", "In our tests on five chlorides and bromides, the gap in r²SCAN with a U was up to 1.5 eV too narrow.", "r²SCAN+U+rVV10 can choose the wrong magnetic order, or give one to a crystal that really has none.", "A U can give moments to a compound with one d electron that really has none, as it does the metal SrVO₃, and VO₂, whose ions really pair.", "With a U, an order of the d orbitals can distort a crystal far more than it really does."], "caution": "The crystal's structure or ground state is in some doubt; see the notes after the results.", "structure": {"cell": {"a": 7.363, "b": 12.902, "c": 18.626}, "sites": [["Rb", "4a", 0, 0.0068, 0], ["Rb", "4a", 0, 0.3241, 0.3219], ["Rb", "4a", 0, 0.338, 0.6792], ["Ti", "4a", 0, 0.3366, 0.094], ["Ti", "4a", 0, 0.3431, 0.9086], ["Br", "4a", 0, 0.1679, 0.1633], ["Br", "4a", 0, 0.1779, 0.836], ["Br", "4a", 0, 0.4992, 0.5047], ["Br", "8b", 0.2412, 0.2579, 0.9995], ["Br", "8b", 0.2465, 0.0869, 0.6641], ["Br", "8b", 0.2477, 0.4268, 0.8377]], "relaxed_in": "r²SCAN+U+rVV10 (U = 1.4 eV on Ti)", "starting_structure": "a calculated one from the Materials Cloud three-dimensional crystals database, as copied in the data set Massive Atomic Diversity"}, "values": {"sites": {"Rb1": {"Vzz_1e21_V_per_m2": -0.99, "asymmetry": 0.37, "isotope": "87Rb", "quadrupole_coupling_size_MHz": 3.18, "highest_NQR_line_MHz": 1.63}, "Rb2": {"Vzz_1e21_V_per_m2": 1.57, "asymmetry": 0.35, "isotope": "87Rb", "quadrupole_coupling_size_MHz": 5.08, "highest_NQR_line_MHz": 2.59}, "Rb3": {"Vzz_1e21_V_per_m2": 1.34, "asymmetry": 0.12, "isotope": "87Rb", "quadrupole_coupling_size_MHz": 4.34, "highest_NQR_line_MHz": 2.17}, "Ti1": {"Vzz_1e21_V_per_m2": 7.68, "asymmetry": 0.31, "isotope": "49Ti", "quadrupole_coupling_size_MHz": 45.9, "highest_NQR_line_MHz": 9.74}, "Ti2": {"Vzz_1e21_V_per_m2": 8.67, "asymmetry": 0.1, "isotope": "49Ti", "quadrupole_coupling_size_MHz": 51.8, "highest_NQR_line_MHz": 11.1}, "Br1": {"Vzz_1e21_V_per_m2": 13.6, "asymmetry": 0.51, "Vzz_axis": "towards a neighbouring Ti", "isotope": "79Br", "quadrupole_coupling_size_MHz": 102, "highest_NQR_line_MHz": 53.0}, "Br2": {"Vzz_1e21_V_per_m2": 13.9, "asymmetry": 0.48, "Vzz_axis": "towards a neighbouring Ti", "isotope": "79Br", "quadrupole_coupling_size_MHz": 104, "highest_NQR_line_MHz": 53.8}, "Br3": {"Vzz_1e21_V_per_m2": -14.2, "asymmetry": 0.41, "Vzz_axis": "along a", "isotope": "79Br", "quadrupole_coupling_size_MHz": 106, "highest_NQR_line_MHz": 54.5}, "Br4": {"Vzz_1e21_V_per_m2": -14.7, "asymmetry": 0.44, "Vzz_axis": "at 89° to its shortest bond (to Ti)", "isotope": "79Br", "quadrupole_coupling_size_MHz": 110, "highest_NQR_line_MHz": 56.6}, "Br5": {"Vzz_1e21_V_per_m2": 13.7, "asymmetry": 0.34, "Vzz_axis": "towards a neighbouring Ti", "isotope": "79Br", "quadrupole_coupling_size_MHz": 102, "highest_NQR_line_MHz": 52.1}, "Br6": {"Vzz_1e21_V_per_m2": 13.4, "asymmetry": 0.25, "Vzz_axis": "towards a neighbouring Ti", "isotope": "79Br", "quadrupole_coupling_size_MHz": 99.7, "highest_NQR_line_MHz": 50.3}}}, "ground_state": {"method": "r²SCAN+U+rVV10", "program": "dft", "energy_above_hull_meV_per_atom": 0, "magnetic_order": "ferromagnetic", "kind_of_order_is_decided_in_this_method": false}, "notes_on_the_results": {"notes": ["By Löwdin's projections, Br2's p orbital along the axis of Vzz holds 1.74 electrons, and the two across it 1.91 each on average; Br3's p orbital along the axis of Vzz holds 1.93 electrons, and the two across it 1.80 each on average; Br4's p orbital along the axis of Vzz holds 1.92 electrons, and the two across it 1.80 each on average. These counts move charge from anions to cations, so they compare only between sites with like neighbours, and to about 0.03 electron. In our tests an imbalance of under 0.2 electron followed the gradient poorly.", "The remaining notes are on the crystal's structure and ground state.", "The crystal's relaxation began in space group P6_3/mmc with 28 atoms in the primitive cell, and didn't keep that symmetry.", "The magnetic order is undecided, since the lowest states are too close to rank with confidence.", "The gap depends on the order: in r²SCAN+U+rVV10 and on the same k-points, another state, with opposed spins and no net moment, has a gap that is 0.07 eV wider.", "The electrons with a U may settle in several states, and this is the lowest that a search found in this cell."]}, "run_times": {"this_property": ["r²SCAN+U+rVV10 single point with electric field gradients (28 atoms, 50 k-points, spin-polarised): 1.9 min on 16 vCPUs (AMD EPYC).", "r²SCAN+U+rVV10 single point (28 atoms, 50 k-points, spin-polarised): 2.1 min on 16 vCPUs (AMD EPYC).", "Together these used 64 vCPU-minutes."]}}